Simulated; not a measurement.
{"material": "amorphous Hf₆₇Si₂₆Zr₇ oxide", "nominal_atomic_percent": {"Hf": 22.33, "O": 66.67, "Si": 8.67, "Zr": 2.33}, "how_its_cells_were_made": "The learned potential PET-MAD-S 1.6 cooled 6 melts of about 100 atoms (starting temperature 4200 to 4400 K) at 92 to 98 K/ps, with its pressure corrected to DFT's, to 45% of their starting temperature, and then to 300 K in a few ps. VASP, in r²SCAN+rVV10 without spin, then relaxed each glass's atoms and volume at 0 K. Springs kept the hot anions from pairing. So fast a quench leaves more disorder than a real glass has, and the composition may really crystallise or unmix.", "cell": "Number 2 of 6. One cell's values scatter about the glass's.", "atoms_in_the_cell": {"Hf": 22, "O": 66, "Si": 8, "Zr": 3}, "structure": {"method": "A learned potential's quench, last relaxed in r²SCAN+rVV10 by our DFT code.", "cubic_cell_side_angstrom": 10.719, "positions_angstrom": {"Hf": [[0.26, 0.78, 8.22], [1.1, 6.78, 6.74], [0.53, 0.92, 4.07], [2.95, 5.84, 3.61], [5.77, 7.01, 2.86], [6.53, 8.77, 6.47], [7.04, 0.24, 8.98], [8.06, 9.2, 3.64], [4.26, 5.36, 0.12], [9.33, 8.21, 9.15], [0.78, 8.38, 3.62], [1.45, 3.89, 8.71], [3.78, 9.03, 4.69], [9.72, 3.53, 1.48], [6.47, 8.55, 0.23], [3.69, 1.82, 9.62], [0.77, 6.13, 0.63], [9.53, 0.5, 0.68], [8.43, 5.86, 6.46], [8.8, 2.99, 8.97], [9.58, 9.5, 6.24], [3.66, 8.66, 8.7]], "O": [[4.48, 2.2, 7.45], [8.3, 4.14, 10.61], [4.45, 8.61, 6.6], [1.87, 1.87, 8.71], [5.11, 4.82, 7.11], [4.62, 10.29, 3.32], [3.5, 10.68, 8.23], [6.02, 8.36, 4.46], [2.02, 7.94, 7.93], [7.76, 10.17, 5.39], [0.0, 2.68, 4.79], [6.29, 5.08, 1.31], [2.9, 1.96, 0.75], [8.18, 3.17, 2.61], [3.84, 0.42, 5.57], [1.04, 3.91, 1.6], [10.52, 9.45, 8.09], [3.48, 4.32, 1.9], [7.24, 8.18, 2.1], [1.92, 5.08, 7.33], [0.75, 9.41, 1.77], [0.24, 4.88, 9.91], [2.39, 2.11, 3.23], [8.33, 9.55, 10.45], [0.25, 7.94, 10.47], [7.96, 0.1, 2.37], [7.42, 4.34, 5.34], [1.95, 9.98, 4.18], [10.39, 1.46, 2.29], [10.49, 2.88, 7.93], [9.09, 0.86, 8.91], [5.86, 10.27, 0.96], [9.5, 5.73, 1.38], [0.11, 8.13, 5.55], [9.79, 6.83, 7.79], [7.24, 2.09, 8.02], [10.02, 4.85, 3.51], [5.11, 7.2, 0.86], [6.68, 6.85, 7.43], [2.35, 7.28, 5.03], [5.8, 1.91, 2.31], [8.26, 7.75, 5.59], [7.96, 4.48, 7.83], [6.06, 5.08, 9.56], [10.04, 2.32, 10.65], [5.59, 2.61, 4.82], [5.47, 1.19, 9.75], [7.78, 6.87, 10.28], [2.6, 6.3, 0.12], [5.95, 0.02, 7.14], [4.98, 5.34, 3.76], [1.34, 6.66, 2.57], [7.6, 5.9, 3.37], [0.45, 10.6, 10.28], [1.75, 4.62, 4.56], [5.76, 9.11, 9.15], [3.41, 3.87, 9.66], [0.09, 0.46, 6.2], [9.99, 9.97, 4.03], [2.69, 9.17, 10.42], [9.56, 7.63, 3.2], [10.31, 5.21, 5.93], [4.38, 6.7, 8.93], [7.65, 1.36, 0.27], [8.07, 9.24, 7.82], [3.86, 7.65, 3.14]], "Si": [[1.19, 9.29, 0.22], [9.13, 6.1, 2.91], [5.57, 5.92, 8.17], [6.7, 0.8, 1.5], [0.19, 4.26, 4.76], [4.44, 0.63, 7.06], [2.41, 3.05, 1.83], [7.25, 5.36, 10.7]], "Zr": [[6.62, 3.91, 3.47], [6.24, 3.27, 6.71], [4.32, 1.37, 3.73]]}}, "density": {"method": "The volume that VASP's r²SCAN+rVV10 gave after the learned potential's quench.", "known_error": "It was 4% from the measured density (root mean square) in 45 oxide glasses and dense films.", "g_per_cm3": 7.39}, "thermal_conductivity": {"method": "Calculated by the harmonic theory of Allen and Feldman, in r²SCAN+rVV10 without spin, by our plane-wave PAW DFT code. That relaxed the cell's atoms again at its volume, to 0.003 eV/Å, and found its force constants by perturbation theory, at 500 eV and Γ. They were interpolated to 4×4×4 wavevectors, with the long-ranged forces of the Born charges. A mode's diffusivity sums its couplings to the others by the heat flux, and we gave that sum's delta function a Gaussian's standard deviation of 1.2 meV, which is four spacings of the lower half of the modes. The modes have Bose–Einstein statistics, and the structure is frozen at every temperature. Anharmonicity, the long free paths of sound waves, any electrons' heat and a film's interfaces are left out.", "known_error": "It usually reads low, and it failed its check on films. For about 55 bulk oxide glasses at room temperature, it gave a median 0.8 of the measured value, and 0.65 to 1.1 for eight in ten. About a quarter of those were measured as diffusivities, which we multiplied by our own heat capacities. For 19 oxide and nitride films the median was 0.8 too, but that range was 0.5 to 1.6, and it predicted the changes between one laboratory's films no better than assuming none. In–Zn and In–Ga–Zn oxides read 0.45 to 0.75, and no oxide of Hf or Zr could be checked. Other temperatures are nearly unchecked, and the cold values can be much lower still, as Si₃N₄'s was at 100 K.", "at_300_k_w_per_m_k": 0.717, "along_x_y_and_z_at_300_k_w_per_m_k": [0.755, 0.672, 0.724], "by_temperature_w_per_m_k": {"100 K": 0.348, "150 K": 0.482, "200 K": 0.584, "250 K": 0.66, "300 K": 0.717, "400 K": 0.791, "500 K": 0.834, "600 K": 0.861}}, "dielectric_response": {"method": "Perturbation theory in r²SCAN+rVV10 by our DFT code, on a shifted 2×2×2 mesh, with the ions' part from the harmonic modes at Γ. One soft mode can dominate that part in a cell.", "known_error": "These weren't themselves checked against measurements. In 356 oxide cells both constants were a median 2% above those of a method in VASP, whose static constant erred by about 25% against measured oxides. That one was 1.6 to 1.8 times too high for five of nine films with much La or Zr, and only 0.4 to 0.6 of the four highest measured constants, those of Nb₂O₅, SrTa₂O₆, LaLuO₃ and a bismuth borate.", "electronic_dielectric_constant": 3.88, "static_dielectric_constant": 15.6, "mean_born_charges_e": {"Hf": 4.94, "O": -2.3, "Si": 3.57, "Zr": 4.83}}, "run_times": ["r²SCAN+rVV10 relaxation, perturbation theory with a field and Allen–Feldman sums in our DFT code (99 atoms): 712 s on 16 vCPUs (AMD EPYC)."]}